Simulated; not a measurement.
{"material": "amorphous SiO₂/largely crystalline HfO₂ with an oxide layer of 75% Rb and 25% Ti", "family": "dipole layers between amorphous silica and largely crystalline hafnia", "design": {"dopant": "Ti", "codopant": "Rb", "share": 75}, "added_cations_1e14_per_cm2": {"Rb": 5.44, "Ti": 1.81}, "method": "Learned potentials made this structure. NEP89 quenched the two films, and PET-MAD relaxed them, and then, with every mass set to 25 u, melted the middle of the stack at 5000 K, held it at 3200 K for 4.5 ps, cooled it to 1400 K in 9 ps and then to 100 K, and relaxed it. r²SCAN at 500 eV (PAW, Γ point, dipole correction) then relaxed it for up to 12 steps, towards 0.12 eV/Å. Atoms tagged 0 stayed where the potentials put them, and those tagged 2 moved as one body. The undoped stacks' and crystalline oxides' values were calculated beforehand in the DFT code, with the same PAW files. A threshold shift is the vacuum step of a blank, which is the same stack with a layer of HfO₂, less this stack's.", "check_against_measurements": "This method missed its check: for six elements, differences between mean shifts were 0.32 V off, where 0.25 was allowed and predicting no change gives 0.44. That supports a large change's direction, and not its size. The other quantities are unchecked. No measured shift was compared for Rb. Measured with Ti alone, in other stacks: about +0.25 V for 1 nm of its oxide (Maeng et al., Applied Physics Letters 96, 082905, 2010).", "limits": "There is no silicon channel, gate metal or fixed charge, and the layer was put at the interface by hand. The potentials have no explicit long-range electrostatics. PET-MAD's energies favour large dipoles more than r²SCAN's do, so it probably exaggerates differences between layers. The slab's free faces can set its gap. The melt's height is fixed by an assumed volume for each oxide, which the added thickness mostly repeats.", "note": "This is one small glass. Its step scatters from glass to glass by 0.6 to 1.2 V, depending on the layer, so only the mean of many is a prediction. A state's shares are as the DFT code divides it among the atoms, and another division would give other shares.", "zero_of_the_shifts": "The blank only adds HfO₂ to HfO₂, which should shift nothing, yet its vacuum step lies 0.26 ± 0.05 V from that of the stack with no layer, for an unknown cause. So the zero of these shifts is unsure by about that much, and those from the blank were mostly more negative than the measured ones.", "threshold_shift_of_all_cells_V": {"mean": -1.564, "standard_error": 0.106, "cells": 126, "mean_from_the_stack_with_no_layer": -1.302}, "r2SCAN": {"vacuum_step_hafnia_less_silica_eV": 0.599, "slab_gap_eV": 3.555, "highest_filled_state_shares": {"O": 0.95, "Si": 0.0, "Hf": 0.04, "Rb": 0.0, "Ti": 0.0}, "lowest_empty_state_shares": {"O": 0.69, "Si": 0.25, "Hf": 0.0, "Rb": 0.06, "Ti": 0.01}, "threshold_shift_V": -1.987, "largest_force_left_eV_per_angstrom": 0.11, "dopants": {"Rb": {"effective_coordination_number": 5.42, "oxygen_bond_angstrom": 2.937, "share_of_its_oxygens_on_Si": 0.65, "share_of_its_oxygens_on_Hf": 0.39}, "Ti": {"effective_coordination_number": 4.03, "oxygen_bond_angstrom": 1.84, "share_of_its_oxygens_on_Si": 0.33, "share_of_its_oxygens_on_Hf": 0.67}}, "Si_O_Si_bridges": 45, "oxygens_on_one_Si": 6, "O_O_bonds": 0}, "structure_from_the_learned_potentials": {"cell_angstrom": [10.5, 10.5, 29.0], "elements": "O O O Si O O Si Si O O O O O O Si O O Si Si O O O Si O O Si Si Si Si O O O Si Si O O O O O O O O O Si O Si O O O O O O Si Si Si O Si O Si O Si O O Si O Si Si O O O O O O O Hf O O O Hf O O O Hf O O O O Hf Hf Hf O Hf Hf Hf O Hf Hf O Hf O Hf Hf O O O Hf Hf O O O O O Hf O O O Hf O O O Hf Hf O Hf O Hf Hf O O O O O O O O O Hf O O O O O O O Rb O Rb Rb O Ti Rb Ti O O O Rb O Rb O", "tags": "001010111011001110000110000011110101011110001100110011000111111100001100212122211211121222112121112111212212211112122212222121111112221122221212111111111111111", "positions_angstrom": [[1.993, 1.491, 8.698], [4.124, 2.274, 7.301], [1.95, 9.116, 12.167], [9.264, 4.665, 5.777], [8.782, 8.624, 9.568], [5.684, 2.677, 5.27], [4.476, 10.246, 9.377], [1.962, 6.829, 14.079], [8.661, 0.468, 10.369], [8.797, 4.752, 7.332], [7.193, 8.113, 11.653], [0.58, 5.61, 9.363], [2.145, 7.383, 7.762], [10.11, 0.345, 8.454], [6.549, 3.781, 10.737], [9.809, 8.349, 11.988], [3.264, 3.57, 9.604], [0.971, 0.713, 7.691], [4.201, 2.12, 5.696], [4.209, 0.537, 5.333], [8.827, 8.846, 5.787], [3.04, 2.305, 12.069], [8.761, 10.124, 8.999], [0.707, 1.694, 6.408], [6.186, 9.282, 5.766], [2.077, 8.446, 6.529], [9.853, 7.606, 6.097], [4.667, 9.713, 6.154], [3.906, 2.627, 10.824], [3.408, 7.442, 13.507], [8.835, 4.098, 14.181], [6.648, 4.455, 9.23], [0.854, 7.152, 8.726], [8.843, 3.773, 12.648], [7.365, 2.613, 7.401], [6.914, 2.229, 10.545], [4.688, 10.034, 7.743], [3.348, 9.316, 9.886], [1.203, 6.626, 12.584], [0.987, 7.962, 10.1], [4.837, 9.154, 12.361], [10.065, 7.369, 7.723], [2.804, 2.816, 5.123], [7.881, 3.848, 8.318], [4.424, 1.341, 9.916], [7.808, 1.26, 11.455], [1.689, 9.894, 7.133], [1.978, 3.761, 7.4], [10.1, 4.325, 11.72], [8.85, 6.279, 10.559], [3.549, 8.567, 5.853], [7.71, 10.076, 7.79], [3.368, 9.013, 13.005], [9.837, 5.002, 10.246], [2.926, 2.761, 8.268], [8.186, 3.61, 5.104], [1.425, 3.113, 6.014], [5.959, 9.757, 10.029], [8.644, 7.83, 10.958], [6.945, 0.195, 12.322], [6.202, 9.429, 11.582], [8.776, 2.131, 12.407], [7.464, 4.388, 11.931], [0.888, 7.979, 11.731], [9.304, 6.249, 5.36], [7.235, 2.443, 5.778], [7.643, 9.903, 6.179], [7.726, 0.898, 5.488], [9.046, 3.748, 9.505], [2.208, 5.555, 15.01], [0.268, 4.088, 5.444], [0.856, 7.983, 5.545], [8.314, 4.867, 23.844], [1.756, 8.117, 19.711], [1.77, 3.114, 23.468], [9.498, 2.959, 18.068], [8.312, 1.368, 23.839], [0.299, 10.115, 22.082], [9.685, 8.364, 22.369], [4.244, 1.201, 20.19], [9.607, 8.386, 20.306], [0.297, 3.116, 22.08], [5.03, 7.554, 17.12], [1.584, 0.281, 16.488], [9.588, 4.949, 20.271], [3.022, 10.122, 21.884], [8.642, 6.739, 18.484], [1.771, 10.115, 23.47], [1.771, 6.614, 23.463], [7.022, 6.615, 23.471], [0.674, 7.016, 17.454], [3.241, 2.907, 19.379], [4.437, 8.367, 22.366], [5.55, 9.991, 19.273], [3.065, 8.367, 23.836], [8.626, 10.176, 19.686], [3.329, 6.559, 19.704], [9.438, 1.442, 20.322], [7.018, 3.114, 23.468], [1.154, 8.082, 14.764], [8.599, 3.299, 19.763], [0.412, 1.474, 17.679], [0.622, 1.366, 23.896], [5.958, 6.083, 16.257], [3.065, 4.864, 23.834], [9.685, 1.365, 22.368], [2.566, 9.976, 19.805], [5.874, 8.369, 23.896], [5.547, 3.114, 22.078], [1.621, 5.479, 19.319], [6.132, 9.143, 17.504], [1.717, 1.259, 19.337], [5.968, 4.608, 17.754], [3.023, 6.617, 21.88], [5.591, 6.575, 18.91], [5.549, 6.617, 22.081], [4.432, 1.364, 22.368], [0.624, 4.868, 23.894], [7.307, 3.662, 16.651], [8.273, 10.116, 21.885], [7.02, 10.115, 23.468], [9.683, 4.866, 22.369], [8.315, 8.365, 23.842], [1.658, 5.301, 17.114], [0.624, 8.362, 23.894], [0.082, 6.85, 19.303], [7.39, 6.749, 19.895], [7.013, 8.722, 19.98], [9.766, 10.406, 18.096], [3.755, 9.931, 18.29], [7.028, 4.524, 19.468], [8.271, 6.615, 21.886], [0.299, 6.615, 22.074], [5.873, 4.865, 23.893], [3.58, 8.352, 16.073], [4.651, 3.171, 17.991], [4.436, 4.865, 22.364], [5.871, 1.365, 23.894], [3.018, 3.111, 21.881], [3.064, 1.367, 23.844], [4.038, 4.712, 20.231], [8.269, 3.119, 21.884], [4.265, 8.478, 20.297], [5.551, 10.116, 22.075], [2.078, 2.483, 14.578], [5.044, 3.79, 11.274], [4.175, 6.692, 9.712], [0.879, 1.01, 11.251], [3.128, 10.125, 14.151], [9.15, 3.547, 16.09], [5.216, 5.126, 13.864], [2.234, 9.376, 15.629], [10.051, 2.025, 15.811], [3.479, 6.211, 17.681], [1.933, 3.305, 17.748], [6.484, 1.018, 16.161], [10.341, 4.818, 16.33], [8.991, 7.385, 15.862], [7.037, 0.82, 19.158]]}, "structure_after_r2SCAN": {"cell_angstrom": [10.5, 10.5, 29.0], "elements": "O O O Si O O Si Si O O O O O O Si O O Si Si O O O Si O O Si Si Si Si O O O Si Si O O O O O O O O O Si O Si O O O O O O Si Si Si O Si O Si O Si O O Si O Si Si O O O O O O O Hf O O O Hf O O O Hf O O O O Hf Hf Hf O Hf Hf Hf O Hf Hf O Hf O Hf Hf O O O Hf Hf O O O O O Hf O O O Hf O O O Hf Hf O Hf O Hf Hf O O O O O O O O O Hf O O O O O O O Rb O Rb Rb O Ti Rb Ti O O O Rb O Rb O", "tags": "001010111011001110000110000011110101011110001100110011000111111100001100212122211211121222112121112111212212211112122212222121111112221122221212111111111111111", "positions_angstrom": [[1.993, 1.491, 8.698], [4.124, 2.274, 7.301], [1.923, 9.154, 12.123], [9.264, 4.665, 5.777], [8.807, 8.656, 9.581], [5.684, 2.677, 5.27], [4.534, 10.266, 9.385], [2.184, 6.943, 14.135], [8.697, 0.538, 10.35], [8.797, 4.752, 7.332], [7.185, 8.089, 11.605], [0.588, 5.586, 9.304], [2.145, 7.383, 7.762], [10.11, 0.345, 8.454], [6.571, 3.796, 10.779], [9.805, 8.281, 11.993], [3.289, 3.587, 9.583], [0.971, 0.713, 7.691], [4.201, 2.12, 5.696], [4.209, 0.537, 5.333], [8.827, 8.846, 5.787], [3.049, 2.325, 12.032], [8.756, 10.151, 9.01], [0.707, 1.694, 6.408], [6.186, 9.282, 5.766], [2.077, 8.446, 6.529], [9.853, 7.606, 6.097], [4.667, 9.713, 6.154], [3.935, 2.657, 10.811], [3.522, 7.561, 13.36], [8.988, 4.16, 14.178], [6.671, 4.446, 9.25], [0.854, 7.152, 8.726], [8.921, 3.818, 12.658], [7.365, 2.613, 7.401], [6.905, 2.235, 10.627], [4.688, 10.034, 7.743], [3.436, 9.302, 9.911], [1.25, 6.69, 12.74], [1.012, 7.883, 10.141], [4.88, 9.309, 12.305], [10.065, 7.369, 7.723], [2.804, 2.816, 5.123], [7.881, 3.848, 8.318], [4.445, 1.367, 9.886], [7.867, 1.287, 11.485], [1.689, 9.894, 7.133], [1.978, 3.761, 7.4], [10.146, 4.354, 11.673], [8.849, 6.27, 10.472], [3.549, 8.567, 5.853], [7.71, 10.076, 7.79], [3.389, 9.137, 12.896], [9.848, 4.992, 10.198], [2.926, 2.761, 8.268], [8.186, 3.61, 5.104], [1.425, 3.113, 6.014], [6.043, 9.837, 10.01], [8.651, 7.805, 10.937], [7.084, 0.158, 12.336], [6.267, 9.464, 11.56], [8.831, 2.171, 12.426], [7.516, 4.408, 11.947], [0.9, 7.959, 11.783], [9.304, 6.249, 5.36], [7.235, 2.443, 5.778], [7.643, 9.903, 6.179], [7.726, 0.898, 5.488], [9.065, 3.719, 9.477], [2.601, 5.716, 15.059], [0.268, 4.088, 5.444], [0.856, 7.983, 5.545], [8.722, 5.048, 23.875], [2.132, 8.256, 19.785], [2.178, 3.295, 23.499], [9.891, 3.156, 18.069], [8.72, 1.549, 23.87], [0.706, 10.296, 22.113], [10.093, 8.546, 22.4], [4.646, 1.346, 20.148], [10.044, 8.619, 20.335], [0.704, 3.298, 22.111], [5.306, 7.884, 17.139], [2.033, 0.484, 16.51], [10.032, 5.066, 20.303], [3.429, 10.303, 21.915], [8.94, 6.905, 18.66], [2.179, 10.296, 23.501], [2.179, 6.795, 23.494], [7.429, 6.796, 23.502], [0.891, 7.085, 17.581], [3.627, 3.093, 19.396], [4.845, 8.548, 22.397], [5.956, 10.184, 19.297], [3.473, 8.548, 23.867], [9.033, 10.358, 19.727], [3.716, 6.745, 19.735], [9.861, 1.627, 20.334], [7.425, 3.295, 23.499], [1.503, 8.197, 14.932], [8.978, 3.471, 19.787], [0.816, 1.659, 17.711], [1.03, 1.547, 23.927], [6.235, 6.345, 16.343], [3.473, 5.045, 23.865], [10.092, 1.546, 22.399], [2.975, 10.076, 19.84], [6.282, 8.55, 23.927], [5.955, 3.295, 22.109], [2.027, 5.622, 19.361], [6.59, 9.336, 17.55], [2.141, 1.361, 19.313], [6.358, 4.85, 17.799], [3.431, 6.798, 21.911], [5.874, 6.773, 18.94], [5.957, 6.798, 22.112], [4.84, 1.545, 22.399], [1.032, 5.049, 23.925], [7.712, 3.924, 16.721], [8.68, 10.296, 21.916], [7.428, 10.296, 23.499], [10.091, 5.047, 22.4], [8.723, 8.546, 23.873], [2.003, 5.496, 17.188], [1.032, 8.544, 23.926], [0.418, 6.962, 19.452], [7.629, 6.942, 20.003], [7.388, 8.931, 20.057], [10.085, 10.627, 18.064], [4.146, 9.858, 18.278], [7.404, 4.716, 19.531], [8.679, 6.796, 21.917], [0.707, 6.796, 22.105], [6.28, 5.046, 23.924], [4.186, 8.736, 15.765], [4.999, 3.45, 18.002], [4.844, 5.046, 22.395], [6.279, 1.546, 23.926], [3.426, 3.292, 21.912], [3.471, 1.548, 23.875], [4.432, 4.891, 20.257], [8.677, 3.3, 21.915], [4.666, 8.674, 20.353], [5.959, 10.297, 22.106], [2.514, 2.716, 14.668], [5.055, 3.839, 11.28], [4.07, 6.617, 9.943], [0.871, 1.09, 11.386], [3.117, 10.306, 13.974], [9.539, 3.731, 16.111], [5.539, 5.517, 13.926], [2.629, 9.578, 15.612], [10.424, 2.19, 15.819], [3.687, 6.648, 17.666], [2.279, 3.476, 17.787], [7.668, 1.004, 16.32], [10.76, 4.981, 16.195], [9.244, 7.528, 16.033], [7.447, 1.016, 19.192]]}, "run_times": ["melt and quench of 2 cells with the learned potential PET-MAD, 64 runs (159 atoms): 2,963 to 5,869 s each on 4 vCPUs (AMD EPYC, Intel Xeon).", "r²SCAN relaxation, 126 runs (159 atoms): 98 to 1,283 s each on 16 vCPUs (AMD EPYC, Intel Xeon).", "HSE06 single point, 4 runs (159 atoms): 597 to 708 s each on 16 vCPUs (AMD EPYC)."]}